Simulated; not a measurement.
{"formula": "Ag4Cu3F10", "space_group": "Immm", "property": "orbital make-up of the electronic states", "method": {"name": "r²SCAN+U (U = 3 eV on Cu), with Löwdin's projections of the states", "program": "our DFT code", "known_error": "In our tests on eleven compounds of Cr to Ni, VASP's U, which acts on other orbitals than our DFT code's, gave the d states 1 to 9 points more of the valence edge, in one made the lowest empty state another band's, and moved the d states' centre up by up to 0.4 eV and the anion's p down by up to 0.6 in the five where those were compared, while another choice of orbitals often changes a share by 10 to 60% of itself."}, "notes": ["Our DFT code projects the states on free atoms' orbitals, made orthogonal by Löwdin's method, and our own script averages over energy, so counts and shares are approximate.", "A shell's centre is the mean energy of the middle 80% of its filled states, over all its element's atoms, and its marks are the means around their 10% and 90% points. Its count includes its share of the bonds, so a formally empty shell has one too.", "What a shell has below the lowest energy that is counted, as in the 2s bands of N, O and F, is left out, so its count can be short.", "Energies are from the valence-band top, and states are counted down to −12 eV. A shell may have gaps between its marks, so its centre is a mean and needn't be a level. Weight in a distant band can pull a mark far out, and the centre too.", "The U lowers the filled states of the shell that it acts on and raises the empty ones, so these figures depend on its size.", "The shares of the highest filled and the lowest empty state are means over any states that are degenerate with them. Those within 0.3 eV can differ, since a flatter band nearby can outweigh that state.", "The remaining notes are on the crystal's structure and ground state.", "In our tests on five chlorides and bromides, the gap in r²SCAN with a U was up to 1.5 eV too narrow. We have tested no fluoride, whose gap may be several eV too narrow.", "r²SCAN+U can choose the wrong magnetic order, or give one to a crystal that really has none.", "Where Cu is beyond divalent, the gap and the moments can be false: r²SCAN with a U gave both to LaCuO₃, whose films are paramagnetic metals (Wang et al., arXiv:2504.07369, 2025).", "With a U, an order of the d orbitals can distort a crystal far more than it really does."], "caution": "Some of these results are doubtful; see the notes after them.", "structure": {"cell": {"a": 3.899, "b": 4.3, "c": 26.35}, "sites": [["Ag", "4i", 0, 0, 0.3009], ["Ag", "4i", 0, 0, 0.4313], ["Cu", "2a", 0, 0, 0], ["Cu", "4i", 0, 0, 0.1438], ["F", "2b", 0, 0.5, 0.5], ["F", "2d", 0.5, 0, 0.5], ["F", "4i", 0, 0, 0.0715], ["F", "4i", 0, 0, 0.215], ["F", "4j", 0.5, 0, 0.1419], ["F", "4j", 0.5, 0, 0.3629]], "relaxed_in": "r²SCAN+U (U = 3 eV on Cu)", "starting_structure": "a calculated one from the Alexandria database"}, "values": {"filled_shells": {"Ag 4d": {"electrons_per_atom": 10.0, "centre_eV": -1.07, "lower_mark_eV": -2.4, "upper_mark_eV": -0.6}, "Cu 3d": {"electrons_per_atom": 9.1, "centre_eV": -3.61, "lower_mark_eV": -6.1, "upper_mark_eV": -1.6}, "F 2p": {"electrons_per_atom": 5.7, "centre_eV": -3.88, "lower_mark_eV": -6.0, "upper_mark_eV": -1.6}}, "shares_within_0.3_eV_of_the_valence_band_top_percent": {"Cu 3d": 50, "F 2p": 43, "Ag 4d": 6, "the rest": 1}, "shares_within_0.3_eV_of_the_conduction_band_bottom_percent": {"Cu 3d": 50, "F 2p": 8, "the rest": 41}, "shares_of_the_highest_filled_state_percent": {"Cu 3d": 51, "F 2p": 47, "Ag 4d": 1, "the rest": 1}, "shares_of_the_lowest_empty_state_percent": {"Cu 3d": 1, "Ag 4d": 1, "the rest": 98}}, "ground_state": {"method": "r²SCAN+U", "program": "our DFT code", "energy_above_hull_meV_per_atom": 51, "magnetic_order": "antiferromagnetic", "kind_of_order_is_decided_in_this_method": false}, "notes_on_the_results": {"notes": ["The rest of the states lies in shells that aren't named, such as most elements' outer s, or in no orbital, as between the atoms. At the conduction-band bottom it is so large that the named shells are a poor description. Most metals' empty p shells aren't projected on, so their neighbours' counts and shares take in part of that weight.", "The remaining notes are on the crystal's structure and ground state.", "The crystal's relaxation began in space group I4/mmm with 17 atoms in the primitive cell, and didn't keep that symmetry.", "The pattern of the opposed spins is in doubt, since the order that was lowest in rougher runs seems to lack a change of structure by which the ground state gained.", "Against the structure on which the magnetic orders were first compared, the lowest one's relaxation strains the crystal by up to 5.1% and shifts atoms by up to 0.06 Å.", "The magnetic order is in doubt, since the runs that ranked the orders may have filled the orbitals differently.", "The electrons with a U may settle in several states, and this is the lowest that a search found in this cell."]}, "run_times": {"this_property": ["Our DFT code, r²SCAN+U single point with density of states (34 atoms, 144 k-points, 1,183-point k-mesh for the density of states, spin-polarised): 3.8 min on 16 vCPUs (AMD EPYC)."]}}